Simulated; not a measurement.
{"material": "amorphous Sn₄₉In₃₄Mg₁₇ oxide", "family": "amorphous oxide semiconductors", "design": {"base": "Sn", "second": "In", "second_percent": 34, "third": "Mg", "third_percent": 17, "fourth": null, "fourth_percent": 0}, "nominal_atomic_percent": {"In": 12.78, "Mg": 6.39, "O": 62.41, "Sn": 18.42}, "method": "One cell of this glass, which learned potentials quenched from the melt and DFT then relaxed. One cell's values scatter about the glass's. Springs kept the hot anions from pairing. So fast a quench leaves more disorder than a real glass has, and the composition may really crystallise or unmix. VASP then calculated the cells in r²SCAN+rVV10 at one k-point, without spin. A cell counts as relaxed if no force is over 0.15 eV/Å. A learned potential proposes how the ions follow a strain or a field, and directions in which it slides are pinned. That can leave one cell's modulus a fifth too high. The moduli are Voigt's averages, an upper bound. Neighbours are counted within 1.32 times the cation's usual distance to its three nearest anions, and their means are over the cations. The mean bond length averages each kind of bond's median. The formation energy is from the elements' crystals and molecules, whose runs had their own cutoff and k-meshes, with no correction. The electrons' responses are plain r²SCAN's. The spectrum is of independent electrons on a finer mesh, with the empty bands raised by HSE06's shift. Tauc's line is fitted where α is 30,000 to 200,000 per cm, and no gap is given where it ends well below the cells' lowest transitions. The index is at 633 nm, from ε∞ in a finite field, with that spectrum's dispersion.", "check_against_measurements": {"summary": "Against measurements on dense films and bulk glasses of oxides and oxynitrides, this method's mean error, and its root-mean-square error in a change, were: density 1% low and 5% (45 cases); Young's modulus 18% low and 21% (29 cases); index 1% high and 3% (34 cases); dielectric constant κ 3% low and 37% (76 cases); Tauc gap 13% low and 23% (31 cases, and 1 with no value). Over amorphous materials of all sorts, they were 1% high and 2% for 50 bond lengths, and 1% high and 13% for 53 coordination numbers. No formation energy or thermal conductivity was compared.", "properties": {"density": {"bar": "met", "least_change_taken_as_resolved": "12%"}, "Young's modulus": {"bar": "missed, with an error in a change of 21% (23% among films), against a bar of 11% and 64% for predicting no change", "least_change_taken_as_resolved": "26%"}, "refractive index": {"bar": "missed, with an error in a change of 4.1% among films, against a bar of 3.5% and 19% for predicting no change", "least_change_taken_as_resolved": "7%"}, "dielectric constant κ": {"bar": "missed, with an error in a change of 37% (45% among films), against a bar of 15% and 90% for predicting no change", "least_change_taken_as_resolved": "57%"}, "mean bond length": {"bar": "missed, with an error in a change of 2.7% among films, against a bar of 2% and 22% for predicting no change", "least_change_taken_as_resolved": "4%"}, "mean coordination number": {"bar": "missed, with an error in a change of 13% (15% among films), against a bar of 10% and 69% for predicting no change", "least_change_taken_as_resolved": "17%"}}}, "atoms_in_the_cell": {"In": 12, "Mg": 6, "O": 60, "Sn": 18}, "density_g_per_cm3": 6.205, "youngs_modulus_gpa": 117.566, "mean_coordination": 5.5, "mean_bond_length_angstrom": 2.088, "formation_energy_ev_per_atom": -1.915, "bulk_modulus_gpa": 91.43, "shear_modulus_gpa": 45.721, "failures": [], "structure_from_the_learned_potential": {"cubic_cell_side_angstrom": 10.78, "positions_angstrom": {"In": [[8.931, 7.246, 0.379], [7.962, 8.346, 7.803], [6.304, 8.852, 2.741], [9.916, 1.67, 3.747], [3.614, 7.148, 2.309], [1.095, 9.127, 0.189], [0.299, 6.479, 8.146], [5.128, 8.549, 5.638], [6.765, 2.106, 9.704], [0.473, 3.181, 6.32], [10.138, 0.333, 8.129], [6.283, 1.871, 2.638]], "Mg": [[7.243, 9.844, 0.057], [2.973, 10.205, 3.103], [8.965, 6.068, 5.869], [3.517, 2.709, 8.369], [3.073, 6.025, 5.6], [9.606, 9.398, 2.457]], "O": [[10.191, 3.801, 4.205], [0.061, 0.119, 10.091], [2.229, 3.43, 2.994], [5.9, 8.786, 7.633], [3.45, 1.891, 10.203], [5.568, 6.085, 10.122], [10.58, 8.127, 1.35], [10.624, 2.386, 8.115], [2.621, 2.151, 6.597], [4.126, 4.675, 4.439], [10.596, 5.175, 1.928], [2.31, 6.564, 3.745], [10.501, 6.492, 4.516], [8.166, 0.846, 10.728], [6.18, 0.162, 6.115], [5.872, 0.197, 9.733], [9.511, 3.279, 10.373], [7.966, 5.529, 1.191], [10.0, 4.801, 7.104], [2.865, 1.011, 4.184], [5.42, 9.509, 0.963], [8.87, 2.601, 2.15], [2.531, 10.15, 1.206], [3.465, 10.12, 9.097], [1.024, 2.79, 0.651], [2.784, 7.294, 0.47], [7.14, 0.057, 3.201], [4.323, 8.781, 3.591], [6.091, 2.961, 0.683], [8.675, 10.173, 7.046], [4.262, 1.333, 1.901], [6.453, 4.195, 6.268], [9.824, 7.635, 6.835], [1.613, 9.481, 4.478], [3.615, 9.837, 6.519], [6.625, 3.972, 2.943], [1.019, 10.05, 7.222], [8.221, 1.635, 5.068], [1.627, 5.09, 9.457], [7.935, 5.704, 4.275], [7.007, 8.568, 4.778], [5.324, 2.248, 4.6], [3.812, 4.655, 0.826], [1.831, 4.43, 5.451], [1.034, 8.145, 9.173], [3.697, 7.169, 8.322], [5.209, 1.884, 7.819], [8.326, 8.615, 9.751], [1.713, 7.321, 6.54], [0.235, 1.308, 5.447], [5.554, 6.384, 2.543], [7.537, 6.379, 7.351], [5.038, 6.496, 5.896], [7.164, 4.192, 9.094], [10.427, 0.4, 2.176], [4.17, 4.563, 8.391], [9.633, 9.503, 4.411], [7.952, 2.045, 7.841], [7.989, 8.692, 1.62], [9.843, 5.837, 9.762]], "Sn": [[8.703, 4.52, 2.8], [2.502, 8.706, 7.951], [3.373, 2.879, 4.691], [4.133, 0.031, 0.173], [7.917, 10.361, 5.13], [1.957, 0.271, 5.767], [6.003, 4.958, 1.008], [0.264, 8.253, 5.288], [0.241, 4.559, 0.054], [5.13, 10.6, 7.887], [9.95, 1.481, 0.554], [5.936, 5.418, 7.964], [9.002, 3.69, 8.455], [3.489, 5.96, 9.891], [6.578, 2.178, 6.231], [5.993, 5.258, 4.477], [0.971, 5.095, 3.656], [3.012, 2.808, 1.18]]}}, "structure_relaxed_by_dft": {"cubic_cell_side_angstrom": 10.733, "positions_angstrom": {"In": [[8.908, 7.172, 0.367], [7.949, 8.326, 7.751], [6.288, 8.744, 2.733], [9.902, 1.633, 3.755], [3.589, 7.19, 2.285], [1.081, 9.084, 0.173], [0.298, 6.434, 8.068], [5.106, 8.529, 5.628], [6.748, 2.09, 9.663], [0.472, 3.204, 6.321], [10.077, 0.431, 8.067], [6.302, 1.852, 2.625]], "Mg": [[7.2, 9.747, 0.058], [2.988, 10.219, 3.097], [8.921, 6.073, 5.811], [3.504, 2.698, 8.346], [3.068, 6.015, 5.583], [9.58, 9.323, 2.439]], "O": [[10.175, 3.771, 4.166], [0.051, 0.118, 10.024], [2.249, 3.457, 2.963], [5.88, 8.739, 7.625], [3.439, 1.86, 10.162], [5.533, 6.092, 10.082], [10.554, 8.041, 1.341], [10.622, 2.483, 8.159], [2.633, 2.142, 6.588], [4.118, 4.682, 4.423], [10.56, 5.142, 1.882], [2.306, 6.568, 3.724], [10.454, 6.472, 4.454], [8.104, 0.804, 10.716], [6.147, 0.156, 6.098], [5.852, 0.172, 9.715], [9.421, 3.238, 10.375], [7.936, 5.469, 1.157], [9.935, 4.805, 7.016], [2.744, 1.074, 4.144], [5.362, 9.358, 0.947], [8.794, 2.541, 2.173], [2.517, 10.072, 1.22], [3.441, 10.06, 9.078], [1.022, 2.733, 0.659], [2.73, 7.252, 0.455], [7.084, 0.009, 3.181], [4.312, 8.777, 3.603], [6.049, 2.935, 0.684], [8.633, 10.162, 7.011], [4.248, 1.285, 1.916], [6.437, 4.187, 6.227], [9.785, 7.624, 6.776], [1.626, 9.462, 4.465], [3.597, 9.825, 6.501], [6.583, 3.957, 2.933], [1.002, 10.028, 7.218], [8.154, 1.64, 5.004], [1.62, 5.052, 9.4], [7.919, 5.7, 4.218], [7.0, 8.491, 4.79], [5.286, 2.218, 4.59], [3.8, 4.621, 0.802], [1.837, 4.42, 5.427], [0.994, 8.08, 9.125], [3.67, 7.158, 8.277], [5.216, 1.883, 7.815], [8.306, 8.545, 9.704], [1.713, 7.292, 6.498], [0.181, 1.3, 5.525], [5.53, 6.39, 2.524], [7.537, 6.344, 7.331], [5.035, 6.474, 5.902], [7.085, 4.189, 9.068], [10.407, 0.372, 2.174], [4.139, 4.557, 8.332], [9.607, 9.494, 4.384], [7.974, 2.079, 7.804], [7.966, 8.616, 1.609], [9.76, 5.714, 9.641]], "Sn": [[8.674, 4.475, 2.774], [2.463, 8.683, 7.918], [3.364, 2.891, 4.679], [4.121, 10.728, 0.19], [7.875, 10.309, 5.099], [1.94, 0.292, 5.764], [5.969, 4.937, 0.989], [0.274, 8.222, 5.238], [0.246, 4.485, 0.03], [5.105, 10.551, 7.872], [9.893, 1.445, 0.561], [5.897, 5.431, 7.909], [8.952, 3.783, 8.461], [3.466, 5.94, 9.837], [6.562, 2.178, 6.212], [5.982, 5.257, 4.45], [0.985, 5.084, 3.615], [3.012, 2.777, 1.177]]}}, "run_times": ["melt and quench on the learned potential PET-MAD-S 1.6 (with VASP's single points, to correct its pressure), 6 runs (96 to 103 atoms): 2,097 to 4,254 s each on 16 vCPUs (AMD EPYC, Intel Xeon).", "r²SCAN+rVV10 relaxation in VASP, 6 runs (96 to 103 atoms): 372 to 1,281 s each on 16 vCPUs (AMD EPYC, Intel Xeon).", "r²SCAN response to a field in VASP, 4 runs (96 to 103 atoms): 2,299 to 3,282 s each on 16 vCPUs (AMD EPYC).", "r²SCAN+rVV10 force constants in VASP, 4 runs (96 to 103 atoms): 592 to 1,203 s each on 16 vCPUs (AMD EPYC, Intel Xeon).", "r²SCAN+rVV10 elastic constants in VASP, 6 runs (96 to 103 atoms): 1,172 to 1,819 s each on 16 vCPUs (AMD EPYC, Intel Xeon).", "HSE06 levels in VASP, 4 runs (96 to 103 atoms): 246 to 371 s each on 16 vCPUs (AMD EPYC, Intel Xeon).", "r²SCAN optical spectrum in VASP, 4 runs (96 to 103 atoms): 930 to 1,831 s each on 16 vCPUs (AMD EPYC, Intel Xeon)."]}